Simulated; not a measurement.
{"formula": "ZnGa2TeO6", "space_group": "C2/c", "property": "Bader charges", "method": {"name": "r²SCAN, with Bader's analysis of the density", "program": "our DFT code", "known_error": "In our tests on over 100 crystals, our DFT code's and VASP's mean charges of an element differed by 0.01 e in the median, and by about 0.3 e at most, in perchlorates, where our DFT code's match a calculation with all the electrons."}, "notes": ["A Bader charge is not an oxidation state: in a salt it's usually smaller, and in an alloy it also counts how the atoms share the space.", "Our own script averages the atoms' charges, and gives any maximum of the density on a bond between two like atoms of a non-metal or metalloid to those atoms.", "The values leave out spin–orbit coupling.", "The remaining notes are on the crystal's structure and ground state.", "The gap in r²SCAN is typically 20 to 30% too narrow, by our tests."], "structure": {"cell": {"a": 10.358, "b": 8.612, "c": 5.555, "beta": 103.03}, "sites": [["Zn", "4e", 0, 0.0953, 0.25], ["Ga", "8f", 0.211, 0.4021, 0.2617], ["Te", "4e", 0, 0.7188, 0.25], ["O", "8f", 0.1011, 0.1081, 0.6454], ["O", "8f", 0.1172, 0.235, 0.1015], ["O", "8f", 0.1638, 0.4317, 0.5545]], "relaxed_in": "r²SCAN", "starting_structure": "a calculated one from the Alexandria database"}, "values": {"mean_charges_e": {"Zn": 1.39, "Ga": 1.95, "Te": 2.43, "O": -1.29}, "mean_basin_volumes_Å3": {"Zn": 9.2, "Ga": 8.7, "Te": 14.7, "O": 13.2}}, "ground_state": {"method": "r²SCAN", "program": "our DFT code", "energy_above_hull_meV_per_atom": 72, "magnetic_order": "none"}, "run_times": {"this_property": ["Our DFT code, r²SCAN single point with Bader charges (20 atoms, 180 k-points): 10 s on 16 vCPUs (AMD EPYC)."]}}